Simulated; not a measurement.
{"formula": "In4Te3", "space_group": "Pnnm", "property": "an insulator's quasiparticle gap, as photoemission measures it", "method": {"name": "G₀W₀, starting from the crystal as relaxed in r²SCAN+rVV10", "program": "dft", "settings": {"start": "r²SCAN"}, "as_run": ["G₀W₀ from r²SCAN, by the DFT code, on the structure that r²SCAN+rVV10 relaxed in the DFT code, with the screening's full dependence on frequency and without spin–orbit coupling or phonons."], "by_quantity": ["band gap, least direct gap: G₀W₀ from r²SCAN"], "in_general": "One step of many-body perturbation theory corrects a starting functional's band edges for screened exchange and correlation. Excitons, phonons and spin–orbit coupling, which usually lower absorption edges, are left out. Started from r²SCAN it averaged 0.1 eV above 24 simple solids' measured gaps, and started from HSE06 0.3, scattering by 0.2. From r²SCAN, shallow filled d levels left gaps too narrow, by 1.4 eV in CuCl and 0.5 in ZnO, probably partly because our basis is incomplete. The DFT code calculates the quasiparticle levels. Our own scripts extrapolate them in plane waves and k-points, interpolate the corrections onto the crystal's denser bands, and for heavy atoms may estimate spin–orbit coupling from its effect in r²SCAN."}, "notes": ["G₀W₀ from r²SCAN, by the DFT code, on the structure that r²SCAN+rVV10 relaxed in the DFT code, with the screening's full dependence on frequency and without spin–orbit coupling or phonons."], "values": {"band_gap_by_G₀W₀_from_r²SCAN_in_eV": 0.57, "least_direct_gap_by_G₀W₀_from_r²SCAN_in_eV": 0.57, "excess_of_the_least_direct_gap_over_the_band_gap_by_G₀W₀_from_r²SCAN_in_eV": 0}, "structure": {"cell": {"a": 12.838, "b": 15.713, "c": 4.454}, "sites": [["In", "4g", 0.0257, 0.1852, 0], ["In", "4g", 0.1063, 0.4292, 0], ["In", "4g", 0.1456, 0.0375, 0], ["In", "4g", 0.1554, 0.7145, 0], ["Te", "4g", 0.3525, 0.4241, 0], ["Te", "4g", 0.3598, 0.0961, 0], ["Te", "4g", 0.3628, 0.7758, 0]], "relaxed_in": "r²SCAN+rVV10", "starting_structure": "a measured one from the Crystallography Open Database"}, "notes_on_the_results": {"notes": ["Band gap by G₀W₀: 0.57 eV, direct, at Γ.", "In r²SCAN without rVV10, G₀W₀'s two edge states lie 0.34 eV apart. With bare exact exchange in place of r²SCAN's exchange and correlation they would lie 3.4 eV apart, so screening takes back 2.9 eV. The quasiparticles' weights Z are 0.75 at the top and 0.76 at the bottom.", "Convergence: 24 k-points, with the screening and the empty bands cut off at 100 eV, give an unconverged 0.55 eV. Extrapolating the mesh, from 8 and 24 points, changes that by +0.02 eV. Extrapolating the basis, by runs with harder PAW files and cutoffs of up to 260 eV on a coarser mesh, and by a remainder that is fitted to higher cutoffs in small cells, changes it by 0.00 eV. The numerical error is about ±0.06 eV, mostly from the basis.", "Spin–orbit coupling narrows r²SCAN's gap by 0.03 eV, and with its effect on each edge G₀W₀ would give about 0.55 eV."], "on_the_method": {"caveats": ["The numerical error is about ±0.06 eV, mostly from the basis."], "uncertainty_of_the_calculation": {"band gap": "0.06 eV"}}}, "run_times": {"this_calculation": ["G₀W₀@r²SCAN quasiparticle energies with their ground state, 3 runs (28 atoms): from 34 s (2 k-points, 2,240 bands, 100 eV screening cutoff) to 1.7 min (2 k-points, 2,459 bands, 105 eV screening cutoff) on 16 vCPUs, summing to 3.6 min.", "G₀W₀@r²SCAN quasiparticle energies with their ground state, 4 runs (28 atoms): from 95 s (8 k-points, 2,240 bands, 100 eV screening cutoff) to 9.6 min (2 k-points, 8,818 bands, 260 eV screening cutoff) on 60 vCPUs (AMD EPYC), summing to 17 min.", "r²SCAN+rVV10 single point with band energies, 3 runs (28 atoms, 24 k-points): from 9 s (bands at 2 k-points) to 14 s (bands at 1 k-point) on 16 vCPUs, summing to 34 s.", "r²SCAN single point, 2 runs (28 atoms): 38 s (12 k-points) and 64 s (60 k-points) on 4 vCPUs (Intel Xeon 6975P-C).", "r²SCAN single point with band energies (28 atoms, 24 k-points, bands at 66 k-points): 4 s on one H100 GPU.", "r²SCAN single point with band energies, 2 runs (28 atoms, 24 k-points): 25 s (bands at 1 k-point) and 34 s (bands at 4 k-points) on 4 vCPUs.", "r²SCAN single point with band energies (28 atoms, 20 k-points, bands at 9 k-points): 20 s on 16 vCPUs (Intel Xeon).", "r²SCAN+SOC single point with band energies, 2 runs (28 atoms, 20 k-points): 43 s (bands at 9 k-points) and 59 s (with a search for the band edges over many further k-points) on 16 vCPUs.", "Together these used 19 vCPU-hours and 4 s of an H100."]}}